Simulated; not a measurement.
{"formula": "Ca2Pt3AuGe4", "space_group": "P-4m2", "property": "electric field gradients and quadrupole couplings", "method": {"name": "r²SCAN", "program": "dft", "known_error": "These runs use's own PAW data, which differ from the ground state's."}, "notes": ["The gradients are for atoms at rest. Vzz is the tensor's principal value of largest size. A coupling is the size of eQVzz/h, for the isotope's tabulated quadrupole moment Q (Stone, IAEA, INDC(NDS)-0833, 2021). A site's number counts its element's sites in the structure's order.", "Spin–orbit coupling is left out, which can move the gradients at and beside Pt and Au. In our tests it moved some heavy elements' by next to nothing, and Bi's in Bi₂Se₃ by over half."], "caution": "Some of these results are doubtful; see the notes after them.", "values": {"sites": {"Ca": {"Vzz_1e21_V_per_m2": 0.64, "asymmetry": 0.54, "isotope": "43Ca", "quadrupole_coupling_size_MHz": 0.634, "highest_NQR_line_MHz": 0.132}, "Pt1": {"Vzz_1e21_V_per_m2": 3.79, "asymmetry": 0.0}, "Pt2": {"Vzz_1e21_V_per_m2": -2.52, "asymmetry": 0.61}, "Au": {"Vzz_1e21_V_per_m2": 6.77, "asymmetry": 0.0, "Vzz_axis": "along c", "isotope": "197Au", "quadrupole_coupling_size_MHz": 89.5, "highest_NQR_line_MHz": 44.8}, "Ge1": {"Vzz_1e21_V_per_m2": -6.02, "asymmetry": 0.0, "isotope": "73Ge", "quadrupole_coupling_size_MHz": 28.5, "highest_NQR_line_MHz": 4.76}, "Ge2": {"Vzz_1e21_V_per_m2": -6.39, "asymmetry": 0.0, "isotope": "73Ge", "quadrupole_coupling_size_MHz": 30.3, "highest_NQR_line_MHz": 5.05}, "Ge3": {"Vzz_1e21_V_per_m2": 2.23, "asymmetry": 0.44, "isotope": "73Ge", "quadrupole_coupling_size_MHz": 10.5, "highest_NQR_line_MHz": 1.73}}}, "structure": {"cell": {"a": 4.366, "c": 10.068}, "sites": [["Ca", "2g", 0, 0.5, 0.2533], ["Pt", "1a", 0, 0, 0], ["Pt", "2g", 0, 0.5, 0.6222], ["Au", "1b", 0.5, 0.5, 0], ["Ge", "1c", 0.5, 0.5, 0.5], ["Ge", "1d", 0, 0, 0.5], ["Ge", "2g", 0, 0.5, 0.8655]], "relaxed_in": "r²SCAN", "starting_structure": "a calculated one from the Alexandria database"}, "ground_state": {"method": "r²SCAN", "program": "dft", "energy_above_hull_meV_per_atom": 21, "magnetic_order": "none"}, "notes_on_the_results": {"notes": ["At Au, a coarser mesh of k-points changes the gradient by 7%.", "By Löwdin's projections in the DFT code, Au's d orbitals hold 9.58 electrons, and dxy + dx²−y² − (dxz + dyz)/2 − dz² is 0.00, with z along the axis of Vzz. These counts move charge from anions to cations, so they compare only between sites with like neighbours, and to about 0.03 electron. A positive imbalance makes Vzz more positive, but uneven p orbitals, which aren't counted, often outweigh it.", "The gradient at Pt1 and Pt2 is what is left of large parts that cancel.", "The gradient at Au is less sure than the known error says. Those of linear gold(I) were 11 to 38% too small, and those of square-planar gold(III) up to 1.9 mm/s off, most of all where the measured one is near zero.", "At Ca, Pt1, Pt2, Ge1, Ge2 and Ge3, a coarser mesh of k-points may change the gradient by up to a quarter, or by 0.04 × 10²¹ V/m² where it is small.", "We haven't compared a gradient at Pt1 and Pt2 with measurement, so the known error doesn't cover it."]}, "run_times": {"this_property": ["r²SCAN single point with electric field gradients (10 atoms, 2,028 k-points): 3.1 min on 4 vCPUs (Intel Xeon).", "r²SCAN single point with electric field gradients on a coarser k-mesh as a check (10 atoms, 968 k-points): 68 s on 4 vCPUs (Intel Xeon).", "r²SCAN single point (10 atoms, 486 k-points): 44 s on 4 vCPUs (AMD EPYC).", "Together these used 20 vCPU-minutes."]}}